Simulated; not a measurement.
{"molecule": "GeMe4", "what": "The cross section and rate for the ionisation of tetramethylgermane by electrons, with its polarisability, in the gas", "formula": "C4H12Ge", "ligands": {"Me": "methyl"}, "about": "Each species is calculated as one molecule in vacuum, in its lowest form found. Molecules are chosen to fill series, and some have never been made.", "series": ["The ions of MMe4, in the gas", "The ions of GeMe3X, in the gas", "The ions of GeX4, in the gas", "The ions of GeH₄₋ₙMeₙ, in the gas", "The ions of GeMeₙ, in the gas", "The ions of GeMe₄₋ₙEtₙ, in the gas", "The ions of GeMe₄₋ₙ(vinyl)ₙ, in the gas", "The ions of GeMe₄₋ₙ(SiH3)ₙ, in the gas", "The ions of GeMe₄₋ₙFₙ, in the gas", "The ions of GeMe₄₋ₙClₙ, in the gas", "The ions of GeMe₄₋ₙBrₙ, in the gas", "The ions of GeMe₄₋ₙIₙ, in the gas", "The ions of GeMe₄₋ₙ(NCO)ₙ, in the gas", "The ions of GeMe₄₋ₙ(NH2)ₙ, in the gas", "The ions of GeMe₄₋ₙ(NHMe)ₙ, in the gas", "The ions of GeMe₄₋ₙ(NMe2)ₙ, in the gas", "The ions of GeMe₄₋ₙ(OH)ₙ, in the gas", "The ions of GeMe₄₋ₙ(OMe)ₙ, in the gas", "The ions of GeMe₄₋ₙ(SMe)ₙ, in the gas"], "method": {"structure": "The lowest form found of the neutral, a singlet, from starts that the learned potential OrbMol-v2 proposed. It was relaxed in ωB97X-D3(BJ), in PySCF.", "cross_section": "The binary-encounter-Bethe (BEB) model of Kim and Rudd (Phys. Rev. A 50, 3954), a formula with no fitted constant, on the binding and kinetic energies of Hartree–Fock orbitals from PySCF 2.15.1. Those are in def2-TZVP. The level with the largest share (97%) of the orbital that ωB97X-D3(BJ)'s ion lacks is moved to ωB97M-V's vertical ionisation energy, as is any that lies above that, and the others keep Hartree–Fock's energies, which are often too deep. The rates depend strongly on those levels, so they're rougher than the peak. It's the total over all the ions that a collision gives, but leaves out excitation followed by autoionisation. Orbitals of like energies are listed together. Atoms beyond Ne have that basis uncontracted, and SBKJC core potentials, after Huo and Kim (Chem. Phys. Lett. 319, 576). Ionisation from those cores is left out.", "on_G₀W₀'s_levels": "The same sum, on ωB97X-D3(BJ)'s orbitals in that basis, with their binding energies from PySCF's G₀W₀ (density-fitted, by analytic continuation), and with no level moved. Each estimates a band of the photoelectron spectrum, without spin–orbit coupling, though beyond about 20 eV a real band often breaks up into satellites. Levels that DFT puts deeper than 40 eV only keep DFT's energies, and are marked so. A level's make-up is Löwdin's, in the free atoms' orbitals.", "dipole_and_polarisability": "ωB97M-V without its VV10 term, in PySCF, with all electrons in x2c-TZVPPall and diffuse functions. The polarisability is the electronic part alone, from the dipole in small static fields."}, "checks_against_measurements": ["On 13 measured peak cross sections of main-group molecules (etchants, CO2 and halides of Si, Ga, Ge and Sn), BEB on Hartree–Fock's levels is off by a mean of 1.54 Å² (20.6%), and it misses the limits that were set beforehand (20% in values, 50% in their differences, and 85% of those with the right sign). Its mean signed error is -9.8%, and its largest is 3.71 Å². Its differences between related molecules are 38% off, and 10 of the 11 that are clearly not zero have the right sign. On those 13, BEB on G₀W₀'s levels is off by 22.7%, and misses the limits too. On 7 more (alcohols, oxides of nitrogen and C2H2), which are too few to judge, the two are off by 12.5% and 20.6%, or 16.1% and 19.5% with a rough value for SiMe4.", "The rates, and the cross sections away from the peak, aren't checked.", "On 240 measured photoelectron bands up to 20 eV, of 50 small closed-shell molecules with no metal (matched in order), G₀W₀ is off by a mean of 0.24 eV (1.6%) and at most 1.0 eV, which passes the limit of 3% that was set beforehand. On 58 measured first bands of closed shells, many with heavy atoms, G₀W₀ is off by a mean of 0.15 eV (1.3%) and at most 0.5 eV, which passes the limit of 3% that was set beforehand. Radicals' aren't checked.", "On 16 measured polarisabilities (of hydrides, halides, three metallocenes and OsO4), ωB97M-V is off by a mean of 0.31 Å³ (3.6%), which passes the limit of 6% that was set beforehand, as do its trends. It had no case like this one, so this counts as unchecked."], "vertical_ionisation_energy_eV": {"ωB97M-V": 10.07, "PBE0-D3(BJ)": 9.83, "r²SCAN-D4": 9.64, "B2GP-PLYP-D3(BJ)": 10.06, "CCSD(T)": 10.24}, "Hartree–Fock_orbitals_[binding_eV,kinetic_eV,electrons]": [[11.0, 27.5, 6, "moved to the ionisation energy"], [14.4, 26.5, 6], [14.8, 25.1, 4], [15.3, 23.5, 6], [17.3, 19.8, 2], [24.9, 32.8, 6], [26.3, 27.2, 2], [304.9, 435.9, 8]], "BEB_cross_section_Å²": {"12 eV": 0.834, "15 eV": 2.18, "20 eV": 5.98, "30 eV": 11.2, "50 eV": 15.2, "70 eV": 15.8, "100 eV": 15.1, "200 eV": 11.7, "500 eV": 6.7, "1000 eV": 4.02}, "its_peak": {"eV": 69, "Å²": 15.8}, "BEB_rate_coefficient_for_Maxwellian_electrons_m³_per_s": {"kT = 2 eV": {"value": 4.1e-16, "with_the_methods'_highest_and_lowest_ionisation_energies": [3.7e-16, 5.3e-16]}, "kT = 3 eV": {"value": 3.3e-15, "with_the_methods'_highest_and_lowest_ionisation_energies": [3.1e-15, 3.9e-15]}, "kT = 5 eV": {"value": 2.2e-14, "with_the_methods'_highest_and_lowest_ionisation_energies": [2.1e-14, 2.4e-14]}, "kT = 10 eV": {"value": 1.1e-13, "with_the_methods'_highest_and_lowest_ionisation_energies": [1.1e-13, 1.2e-13]}}, "on_G₀W₀'s_levels": {"G₀W₀_levels_[binding_eV,kinetic_eV,electrons,make-up]": [[10.5, 28.3, 6, "68% C 2p"], [13.6, 27.1, 6, "58% C 2p, 39% H 1s"], [14.0, 25.5, 4, "59% C 2p, 37% H 1s"], [14.4, 23.7, 6, "59% C 2p, 33% H 1s"], [16.0, 20.6, 2, "54% C 2p, 26% Ge 4s"], [21.9, 33.7, 6, "51% C 2s, 38% H 1s"], [23.0, 26.9, 2, "48% C 2s, 31% H 1s"], [278.9, 435.5, 8, "99% C 1s", "DFT's"]], "BEB_cross_section_Å²": {"12 eV": 0.594, "15 eV": 2.25, "20 eV": 6.39, "30 eV": 12.0, "50 eV": 16.2, "70 eV": 16.8, "100 eV": 16.0, "200 eV": 12.3, "500 eV": 7.05, "1000 eV": 4.22}, "its_peak": {"eV": 68, "Å²": 16.8}, "BEB_rate_coefficient_for_Maxwellian_electrons_m³_per_s": {"kT = 2 eV": 3.6e-16, "kT = 3 eV": 3.2e-15, "kT = 5 eV": 2.2e-14, "kT = 10 eV": 1.2e-13}, "agreement": "Its first level, at 10.46 eV, is 4% above ωB97M-V's vertical ionisation energy without its spin–orbit shift. Its peak is 6% above that on Hartree–Fock's levels, and its rate at kT = 3 eV is 3% below theirs."}, "in_ωB97M-V": {"dipole_moment_D": 0.0, "mean_polarisability_Å³": 12.4}, "atoms_in_ωB97X-D3(BJ)_Å": "Ge 0.000 0.000 0.000; C -0.847 -1.378 1.096; H -1.870 -1.583 0.743; H -0.904 -1.060 2.149; H -0.274 -2.318 1.052; C -1.044 1.649 0.106; H -1.102 2.007 1.146; H -0.584 2.441 -0.505; H -2.069 1.484 -0.259; C 1.810 0.333 0.657; H 1.788 0.674 1.704; H 2.307 1.109 0.054; H 2.417 -0.584 0.606; C 0.081 -0.602 -1.858; H -0.929 -0.796 -2.249; H 0.667 -1.531 -1.941; H 0.555 0.161 -2.494", "run_times": ["ωB97X-D3(BJ) relaxations of a neutral species, with its vibrations, and its single points in four functionals and with spin–orbit coupling, and its ions at that structure, its Hartree–Fock orbitals and its dipole in small fields, in PySCF (17 atoms): 497 s on 8 vCPUs (AMD EPYC).", "ωB97X-D3(BJ) single points of a neutral and its cation, with the neutral's Hartree–Fock orbitals and G0W0 levels, in PySCF (17 atoms): 64 s on 4 vCPUs (Intel Xeon)."]}